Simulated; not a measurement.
{"formula": "Sc2ZrFe4Ge4", "space_group": "Immm", "property": "magnetic moments under pressure", "method": {"name": "r²SCAN, from cells of slightly less and more volume with the shape and atoms relaxed, at 0 K", "program": "dft", "known_error": "In our tests of r²SCAN on three strongly magnetic metals, the net moment's fall with pressure was within 12% of the measured one in two of them, but three times too small in YFe₂, and in 29 crystals whose d ln m/d ln V was 1 or more, another meta-GGA found no magnetic order in half, and typically differed by a factor of two in the rest."}, "notes": ["The remaining notes are on the crystal's structure and ground state.", "r²SCAN puts the magnetic metals Cr, Fe and Co too low in energy beside many of their compounds, so one that has been made can seem unstable, most of all where that element is among its competing phases.", "r²SCAN can give a metal moments that are too large, or that the real one lacks, and can choose the wrong order."], "caution": "Some of these results are doubtful; see the notes after them.", "structure": {"cell": {"a": 3.983, "b": 6.697, "c": 12.986}, "sites": [["Sc", "4i", 0, 0, 0.376], ["Zr", "2b", 0, 0.5, 0.5], ["Fe", "8l", 0, 0.1803, 0.1754], ["Ge", "4g", 0, 0.303, 0], ["Ge", "4j", 0.5, 0, 0.2261]], "relaxed_in": "r²SCAN", "starting_structure": "a calculated one from the Open Quantum Materials Database"}, "values": {"log_moment_slope_with_log_volume": 0.93, "hydrostatic_bulk_modulus_GPa": 123}, "ground_state": {"method": "r²SCAN", "program": "dft", "energy_above_hull_meV_per_atom": 42, "magnetic_order": "antiferromagnetic"}, "notes_on_the_results": {"notes": ["With 2% less and more volume (steps of 0.02 in ln V), and the shape and atoms relaxed, in the same magnetic order, the pressure changes by +2.57 and −2.35 GPa, which is a bulk modulus of 123 GPa. Each 1% of volume changes a by 0.32%, b by 0.34% and c by 0.34%.", "The integral of the spin density's size, which is 1.08 μB per atom, changes by −1.91% when squeezed and by +1.83% when stretched, so d ln m/d ln V is 0.93.", "Its elastic constants didn't settle whether the structure is mechanically stable, and these results are for it with its symmetry kept.", "The remaining notes are on the crystal's structure and ground state.", "In its magnetic order, a distortion shifts atoms by up to 0.02 Å, which is averaged out in the structure that is given."]}, "run_times": {"this_property": ["r²SCAN relaxation in a fixed cell, 7 runs (22 atoms, 256 k-points, spin-polarised): from 42 s (2 steps) to 4.7 min (4 steps) on 16 vCPUs, summing to 13 min."]}}